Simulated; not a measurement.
{"material": "amorphous SiO₂/largely crystalline HfO₂ with an oxide layer of 50% Ce and 50% Ge", "family": "dipole layers between amorphous silica and largely crystalline hafnia", "design": {"dopant": "Ge", "codopant": "Ce", "share": 50}, "added_cations_1e14_per_cm2": {"Ce": 3.63, "Ge": 3.63}, "method": "Learned potentials made this structure. NEP89 quenched the two films, and PET-MAD relaxed them, and then, with every mass set to 25 u, melted the middle of the stack at 5000 K, held it at 3200 K for 4.5 ps, cooled it to 1400 K in 9 ps and then to 100 K, and relaxed it. r²SCAN at 500 eV (PAW, Γ point, dipole correction) then relaxed it for up to 12 steps, towards 0.12 eV/Å. Atoms tagged 0 stayed where the potentials put them, and those tagged 2 moved as one body. The undoped stacks' and crystalline oxides' values were calculated beforehand in the DFT code, with the same PAW files. A threshold shift is the vacuum step of a blank, which is the same stack with a layer of HfO₂, less this stack's.", "check_against_measurements": "This method missed its check: for six elements, differences between mean shifts were 0.32 V off, where 0.25 was allowed and predicting no change gives 0.44. That supports a large change's direction, and not its size. The other quantities are unchecked. No measured shift was compared for Ce. No measured shift was compared for Ge.", "limits": "There is no silicon channel, gate metal or fixed charge, and the layer was put at the interface by hand. The potentials have no explicit long-range electrostatics. PET-MAD's energies favour large dipoles more than r²SCAN's do, so it probably exaggerates differences between layers. The slab's free faces can set its gap. The melt's height is fixed by an assumed volume for each oxide, which the added thickness mostly repeats.", "note": "This is one small glass. Its step scatters from glass to glass by 0.6 to 1.2 V, depending on the layer, so only the mean of many is a prediction. A state's shares are as the DFT code divides it among the atoms, and another division would give other shares.", "zero_of_the_shifts": "The blank only adds HfO₂ to HfO₂, which should shift nothing, yet its vacuum step lies 0.26 ± 0.05 V from that of the stack with no layer, for an unknown cause. So the zero of these shifts is unsure by about that much, and those from the blank were mostly more negative than the measured ones.", "threshold_shift_of_all_cells_V": {"mean": -0.392, "standard_error": 0.061, "cells": 122, "mean_from_the_stack_with_no_layer": -0.126}, "r2SCAN": {"vacuum_step_hafnia_less_silica_eV": -1.234, "slab_gap_eV": 0.984, "highest_filled_state_shares": {"O": 0.95, "Si": 0.0, "Hf": 0.04, "Ge": 0.0, "Ce": 0.0}, "lowest_empty_state_shares": {"O": 0.03, "Si": 0.0, "Hf": 0.0, "Ge": 0.0, "Ce": 0.97}, "threshold_shift_V": -0.032, "largest_force_left_eV_per_angstrom": 0.1, "dopants": {"Ce": {"effective_coordination_number": 4.68, "oxygen_bond_angstrom": 2.221, "share_of_its_oxygens_on_Si": 0.5, "share_of_its_oxygens_on_Hf": 0.28}, "Ge": {"effective_coordination_number": 3.94, "oxygen_bond_angstrom": 1.758, "share_of_its_oxygens_on_Si": 0.5, "share_of_its_oxygens_on_Hf": 0.31}}, "Si_O_Si_bridges": 40, "oxygens_on_one_Si": 17, "O_O_bonds": 0}, "structure_from_the_learned_potentials": {"cell_angstrom": [10.5, 10.5, 29.0], "elements": "O O Si O O O O O O Si Si O Si Si Si O O O Si O O O Si O O O Si Si O O Si O O O Si O Si O O Si O O O O O Si O Si O Si Si O O Si Si Si O O O O O Si O O O O Si Si O O O O Hf O O Hf Hf O O Hf O O O Hf O O O O O O O O O Hf O O O Hf Hf O O Hf O Hf O O Hf O Hf O Hf O O O Hf O Hf Hf O O O O O Hf Hf O Hf Hf Hf Hf O O O O O O Hf O O O O Hf O O O O O Ge Ce O O O O Ge O O O O Ce Ce Ge Ge O O O O O Ce", "tags": "011110111000001011111011111000010110111000100010011000110110111011010101211221211111222112112222112221111222212121111222221121121111112211222222111111111111111111111111", "positions_angstrom": [[4.499, 5.243, 7.856], [1.472, 2.268, 9.747], [8.274, 3.651, 9.829], [8.809, 2.818, 14.117], [1.693, 0.033, 14.058], [5.368, 9.921, 7.686], [5.623, 4.096, 16.539], [10.452, 3.625, 12.08], [10.471, 6.645, 9.71], [0.792, 3.009, 8.506], [7.914, 2.068, 6.232], [8.447, 5.785, 8.365], [2.76, 0.124, 5.492], [0.438, 2.083, 5.722], [8.897, 6.35, 9.785], [2.792, 8.955, 5.078], [5.085, 6.279, 14.669], [8.016, 7.584, 10.288], [1.22, 6.036, 10.548], [8.571, 5.048, 10.767], [9.057, 2.225, 20.048], [0.823, 3.657, 5.337], [6.469, 7.486, 10.847], [5.811, 0.866, 9.708], [1.594, 9.532, 16.459], [9.67, 3.32, 9.046], [4.169, 3.703, 11.692], [3.788, 9.513, 7.879], [1.086, 4.467, 7.788], [6.609, 2.054, 5.227], [2.963, 7.455, 5.909], [5.758, 6.275, 10.022], [4.731, 3.863, 5.602], [0.429, 6.185, 15.406], [5.37, 4.889, 9.255], [4.02, 1.155, 5.073], [3.859, 6.028, 13.679], [0.726, 1.395, 11.931], [6.501, 7.354, 12.461], [8.201, 5.135, 6.908], [9.337, 1.757, 5.479], [6.716, 5.608, 6.339], [9.799, 10.103, 12.93], [8.079, 3.522, 6.936], [2.84, 0.066, 7.111], [6.01, 0.874, 8.102], [6.774, 3.995, 9.158], [5.057, 2.26, 5.76], [9.622, 5.495, 6.138], [9.856, 2.687, 15.37], [4.867, 10.2, 10.416], [3.342, 8.028, 7.386], [1.396, 0.926, 5.032], [5.08, 5.308, 6.327], [0.872, 10.462, 12.679], [1.489, 4.888, 15.426], [7.493, 1.018, 7.423], [0.889, 6.448, 12.162], [8.018, 2.398, 10.793], [1.676, 6.366, 5.926], [4.342, 4.002, 10.112], [1.345, 0.367, 15.613], [2.763, 2.977, 12.031], [4.261, 6.503, 5.528], [3.598, 9.788, 9.48], [0.55, 3.71, 14.796], [0.707, 5.04, 6.275], [1.302, 2.958, 11.273], [0.707, 1.94, 7.304], [1.514, 4.504, 10.439], [5.08, 1.998, 7.372], [5.772, 8.881, 10.521], [9.104, 4.719, 22.43], [5.592, 10.245, 20.236], [9.079, 7.207, 13.398], [3.853, 2.132, 23.535], [7.353, 2.133, 23.537], [7.367, 5.078, 18.357], [5.602, 6.081, 23.91], [2.1, 9.154, 18.453], [2.177, 10.237, 20.256], [3.637, 7.826, 18.131], [2.031, 7.572, 20.039], [0.41, 1.34, 19.902], [0.349, 8.855, 22.154], [9.106, 3.276, 23.959], [3.852, 8.854, 22.15], [7.273, 2.473, 18.321], [2.009, 4.552, 16.856], [3.857, 6.133, 21.951], [0.446, 2.936, 18.574], [0.303, 10.468, 18.447], [7.347, 8.853, 22.152], [9.097, 9.967, 22.437], [7.351, 6.134, 21.951], [9.098, 0.833, 23.909], [1.876, 5.013, 20.143], [0.322, 6.42, 19.839], [5.6, 9.971, 22.44], [7.357, 3.604, 22.143], [2.102, 3.274, 23.953], [2.349, 3.706, 18.605], [5.726, 7.479, 19.656], [5.703, 3.79, 18.645], [8.966, 7.58, 19.693], [0.353, 6.135, 21.95], [5.605, 4.721, 22.428], [5.602, 0.836, 23.916], [0.35, 7.378, 23.54], [9.061, 10.216, 20.328], [3.851, 7.379, 23.54], [10.109, 5.535, 18.033], [9.097, 8.522, 23.964], [6.374, 7.182, 16.612], [8.992, 3.68, 18.542], [5.587, 2.291, 20.128], [7.353, 6.303, 19.913], [0.351, 2.131, 23.533], [2.101, 6.079, 23.906], [3.855, 3.603, 22.141], [2.101, 0.832, 23.906], [0.349, 0.884, 21.95], [5.415, 10.129, 16.162], [7.309, 1.056, 19.82], [7.348, 7.378, 23.541], [0.504, 7.802, 18.121], [4.285, 1.279, 16.378], [2.101, 9.966, 22.434], [9.233, 9.22, 18.525], [3.844, 6.576, 19.803], [2.37, 1.491, 16.162], [9.152, 5.018, 20.326], [4.081, 2.495, 18.082], [8.959, 8.072, 16.579], [3.859, 0.884, 21.952], [2.101, 8.522, 23.962], [3.972, 1.071, 19.863], [3.361, 7.529, 13.221], [7.348, 0.884, 21.953], [0.353, 3.604, 22.139], [5.598, 8.525, 23.968], [2.105, 4.718, 22.428], [9.101, 6.081, 23.908], [5.604, 3.278, 23.954], [5.729, 4.997, 20.368], [2.504, 7.048, 10.416], [4.598, 1.63, 14.485], [2.166, 7.766, 12.002], [7.413, 7.845, 14.311], [6.874, 0.447, 13.106], [7.665, 5.635, 14.841], [1.585, 9.349, 11.745], [3.743, 10.469, 18.122], [6.197, 5.56, 15.878], [10.381, 1.159, 15.576], [7.501, 10.136, 18.248], [2.637, 5.253, 14.389], [4.366, 0.215, 11.863], [5.554, 8.899, 17.825], [9.494, 5.128, 13.25], [10.156, 6.841, 16.839], [5.309, 1.225, 12.974], [5.416, 2.795, 12.186], [3.961, 5.032, 18.609], [9.156, 3.364, 16.6], [4.259, 5.157, 12.4], [2.305, 2.25, 20.069], [8.74, 1.404, 12.46]]}, "structure_after_r2SCAN": {"cell_angstrom": [10.5, 10.5, 29.0], "elements": "O O Si O O O O O O Si Si O Si Si Si O O O Si O O O Si O O O Si Si O O Si O O O Si O Si O O Si O O O O O Si O Si O Si Si O O Si Si Si O O O O O Si O O O O Si Si O O O O Hf O O Hf Hf O O Hf O O O Hf O O O O O O O O O Hf O O O Hf Hf O O Hf O Hf O O Hf O Hf O Hf O O O Hf O Hf Hf O O O O O Hf Hf O Hf Hf Hf Hf O O O O O O Hf O O O O Hf O O O O O Ge Ce O O O O Ge O O O O Ce Ce Ge Ge O O O O O Ce", "tags": "011110111000001011111011111000010110111000100010011000110110111011010101211221211111222112112222112221111222212121111222221121121111112211222222111111111111111111111111", "positions_angstrom": [[4.499, 5.243, 7.856], [1.475, 2.201, 9.718], [8.291, 3.596, 9.863], [9.045, 2.61, 14.202], [1.932, -0.045, 14.133], [5.368, 9.921, 7.686], [5.861, 3.868, 16.647], [10.512, 3.442, 12.08], [10.516, 6.57, 9.797], [0.792, 3.009, 8.506], [7.914, 2.068, 6.232], [8.447, 5.785, 8.365], [2.76, 0.124, 5.492], [0.438, 2.083, 5.722], [8.934, 6.283, 9.807], [2.792, 8.955, 5.078], [5.297, 6.002, 14.662], [8.069, 7.527, 10.329], [1.271, 5.947, 10.619], [8.619, 4.984, 10.792], [9.356, 2.091, 20.174], [0.823, 3.657, 5.337], [6.514, 7.435, 10.858], [5.83, 0.843, 9.71], [1.891, 9.417, 16.557], [9.674, 3.287, 9.046], [4.239, 3.636, 11.669], [3.788, 9.513, 7.879], [1.086, 4.467, 7.788], [6.609, 2.054, 5.227], [2.963, 7.455, 5.909], [5.792, 6.236, 10.027], [4.731, 3.863, 5.602], [0.62, 6.034, 15.53], [5.395, 4.859, 9.245], [4.02, 1.155, 5.073], [3.999, 5.866, 13.735], [0.921, 1.245, 11.945], [6.538, 7.274, 12.478], [8.201, 5.135, 6.908], [9.337, 1.757, 5.479], [6.716, 5.608, 6.339], [10.002, 10.021, 13.068], [8.079, 3.522, 6.936], [2.84, 0.066, 7.111], [6.01, 0.874, 8.102], [6.804, 3.959, 9.172], [5.057, 2.26, 5.76], [9.622, 5.495, 6.138], [10.085, 2.518, 15.461], [4.916, 10.159, 10.423], [3.342, 8.028, 7.386], [1.396, 0.926, 5.032], [5.08, 5.308, 6.327], [1.074, 10.357, 12.779], [1.68, 4.736, 15.539], [7.493, 1.018, 7.423], [0.991, 6.299, 12.263], [8.065, 2.364, 10.86], [1.676, 6.366, 5.926], [4.378, 3.95, 10.093], [1.651, 0.256, 15.71], [2.849, 2.891, 12.011], [4.261, 6.503, 5.528], [3.632, 9.756, 9.496], [0.747, 3.574, 14.858], [0.707, 5.04, 6.275], [1.393, 2.832, 11.26], [0.707, 1.94, 7.304], [1.527, 4.412, 10.463], [5.08, 1.998, 7.372], [5.831, 8.839, 10.53], [9.412, 4.598, 22.565], [5.887, 10.11, 20.362], [9.132, 6.967, 13.404], [4.161, 2.011, 23.671], [7.661, 2.012, 23.673], [7.648, 4.941, 18.468], [5.91, 5.961, 24.046], [2.408, 9.042, 18.553], [2.49, 10.12, 20.37], [3.939, 7.703, 18.261], [2.327, 7.459, 20.159], [0.718, 1.213, 20.038], [0.657, 8.735, 22.289], [9.414, 3.156, 24.095], [4.16, 8.734, 22.286], [7.564, 2.329, 18.454], [2.242, 4.391, 16.954], [4.165, 6.012, 22.087], [0.743, 2.799, 18.707], [0.605, 10.333, 18.585], [7.655, 8.733, 22.288], [9.405, 9.847, 22.572], [7.659, 6.014, 22.087], [9.406, 0.712, 24.045], [2.192, 4.898, 20.26], [0.632, 6.296, 19.98], [5.908, 9.85, 22.576], [7.665, 3.484, 22.279], [2.41, 3.154, 24.089], [2.643, 3.578, 18.724], [6.057, 7.328, 19.705], [5.994, 3.645, 18.798], [9.275, 7.442, 19.841], [0.661, 6.015, 22.086], [5.913, 4.6, 22.564], [5.91, 0.716, 24.052], [0.658, 7.257, 23.676], [9.366, 10.086, 20.464], [4.159, 7.258, 23.675], [10.401, 5.395, 18.18], [9.405, 8.402, 24.1], [6.561, 6.991, 16.568], [9.29, 3.533, 18.662], [5.884, 2.165, 20.27], [7.673, 6.148, 20.05], [0.659, 2.011, 23.669], [2.409, 5.958, 24.042], [4.163, 3.482, 22.277], [2.409, 0.712, 24.042], [0.657, 0.764, 22.086], [5.732, 10.029, 16.271], [7.61, 0.918, 19.958], [7.656, 7.258, 23.676], [0.804, 7.673, 18.229], [4.633, 1.204, 16.458], [2.409, 9.846, 22.57], [9.532, 9.088, 18.676], [4.144, 6.448, 19.921], [2.718, 1.354, 16.231], [9.447, 4.881, 20.457], [4.365, 2.368, 18.223], [9.165, 7.89, 16.776], [4.167, 0.764, 22.088], [2.409, 8.401, 24.098], [4.263, 0.938, 19.99], [3.483, 7.38, 13.349], [7.656, 0.764, 22.089], [0.661, 3.484, 22.275], [5.906, 8.405, 24.104], [2.413, 4.598, 22.564], [9.409, 5.96, 24.044], [5.912, 3.158, 24.09], [6.029, 4.872, 20.498], [2.576, 6.934, 10.508], [4.895, 1.522, 14.545], [2.289, 7.605, 12.121], [7.469, 7.605, 14.358], [7.042, 0.441, 13.007], [7.834, 5.387, 14.874], [1.739, 9.197, 11.868], [4.065, 10.344, 18.224], [6.383, 5.327, 15.94], [10.685, 1.035, 15.735], [7.795, 9.986, 18.393], [2.818, 5.08, 14.482], [4.471, 0.169, 11.896], [5.852, 8.779, 17.94], [9.638, 4.918, 13.344], [10.408, 6.704, 16.993], [5.461, 1.188, 12.957], [5.496, 2.77, 12.2], [4.262, 4.913, 18.717], [9.424, 3.217, 16.705], [4.308, 5.089, 12.377], [2.609, 2.141, 20.202], [8.94, 1.27, 12.42]]}, "run_times": ["melt and quench of 2 cells with the learned potential PET-MAD, 64 runs (168 atoms): 2,917 to 5,629 s each on 4 vCPUs (AMD EPYC, Intel Xeon).", "r²SCAN relaxation, 128 runs (168 atoms): 474 to 12,619 s each on 16 vCPUs (AMD EPYC, Intel Xeon).", "HSE06 single point, 4 runs (168 atoms): 518 to 1,249 s each on 16 vCPUs (AMD EPYC, Intel Xeon)."]}